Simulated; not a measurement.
{"formula": "SiO2", "space_group": "P6_222", "property": "piezoelectric response", "method": {"name": "r²SCAN, from the Berry phases and stresses of strained cells, the Born charges and the vibrations at Γ, at 0 K", "program": "dft", "known_error": "In our tests of r²SCAN on three crystals like wurtzite, d₃₃ was 2 to 20% from the measured one, and a soft crystal's coefficients, or those whose electrons' and atoms' parts largely cancel, can be much further off."}, "notes": ["The remaining notes are on the crystal's structure and ground state.", "A real form can lie above another if it is made at high pressure or temperature. DFT can also misrank two forms, as r²SCAN puts rutile above anatase, and hcp Co above bcc.", "The gap in r²SCAN is typically 20 to 30% too narrow, by our tests."], "caution": "The crystal's structure or ground state is in some doubt; see the notes after the results.", "structure": {"cell": {"a": 5.06, "c": 5.54}, "sites": [["Si", "3c", 0.5, 0, 0], ["O", "6j", 0.2083, 0.4166, 0.5]], "relaxed_in": "r²SCAN", "starting_structure": "a measured one from the Crystallography Open Database"}, "values": {"largest_longitudinal_e_C_per_m2": null, "largest_longitudinal_d_pC_per_N": null, "largest_shear_d_pC_per_N": null, "size_of_hydrostatic_d_pC_per_N": null, "largest_longitudinal_g_mV_m_per_N": null, "largest_thickness_coupling_k2_percent": null, "largest_shear_thickness_coupling_k2_percent": null, "largest_clamped_film_e31f_C_per_m2": null, "largest_harvesting_figure_GPa": null, "e_C_per_m2": null, "d_pC_per_N": null}, "ground_state": {"method": "r²SCAN", "program": "dft", "energy_above_hull_meV_per_atom": 10, "magnetic_order": "none"}, "notes_on_the_results": {"notes": ["No reliable coefficients were found. A vibration at Γ is imaginary, at 73i cm⁻¹, so in r²SCAN the crystal would distort, unless zero-point motion or heat holds it. The response to a strain is given only at a minimum. That vibration's kinetic energy is 90% O. Moving the atoms along the vibration at 73i cm⁻¹ would lower the space group to P3_221.", "The remaining notes are on the crystal's structure and ground state.", "The crystal lies 10 meV per atom above another structure of this formula, a measured one (COD 9005017) in space group P3_221."]}, "run_times": {"this_property": ["r²SCAN DFPT Γ-point phonons, permittivity and Born charges with their ground state (9 atoms, 100 k-points): 1.9 min on 4 vCPUs (AMD EPYC)."]}}